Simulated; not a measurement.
{"formula": "Mn3Ru", "space_group": "Immm", "property": "electric field gradients and quadrupole couplings", "method": {"name": "r²SCAN", "program": "dft", "known_error": "In our tests on 74 crystals, none a known magnet or with a U, 83 quadrupole couplings lay typically 10% from the measured ones, but small ones can be far off, and in four salts with nearly degenerate d orbitals Fe's Mössbauer splittings were mostly 1.6 to 3 times too large."}, "notes": ["The gradients are for atoms at rest. Vzz is the tensor's principal value of largest size. A coupling is the size of eQVzz/h, for the isotope's tabulated quadrupole moment Q (Stone, IAEA, INDC(NDS)-0833, 2021). A site's number counts its element's sites in the structure's order.", "The gradients are those of the magnetic state, whose order, uneven filling of the orbitals or slight distortion can give a site a gradient or an asymmetry that the structure's symmetry forbids. Where it makes a site's atoms differ, the largest is given. An NQR line leaves out the hyperfine field of that order, which would split it.", "The remaining notes are on the crystal's structure and ground state.", "A non-collinear magnetic order, of which none was calculated, may be lower.", "r²SCAN can give a metal moments that are too large, or that the real one lacks, and can choose the wrong order.", "r²SCAN's large moments on Mn made several metals' volumes over 5% too large in our tests."], "caution": "Some of these results are doubtful; see the notes after them.", "values": {"sites": {"Mn1": {"Vzz_1e21_V_per_m2": 1.97, "asymmetry": 0.01, "Vzz_axis": "along a", "isotope": "55Mn", "quadrupole_coupling_size_MHz": 15.7, "highest_NQR_line_MHz": 4.72}, "Mn2": {"Vzz_1e21_V_per_m2": 3.52, "asymmetry": 0.44, "Vzz_axis": "along b", "isotope": "55Mn", "quadrupole_coupling_size_MHz": 28.1, "highest_NQR_line_MHz": 8.14}, "Mn3": {"Vzz_1e21_V_per_m2": -1.47, "asymmetry": 0.57, "Vzz_axis": "along c", "isotope": "55Mn", "quadrupole_coupling_size_MHz": 11.7, "highest_NQR_line_MHz": 3.33}, "Mn4": {"Vzz_1e21_V_per_m2": 3.49, "asymmetry": 0.52, "Vzz_axis": "along c", "isotope": "55Mn", "quadrupole_coupling_size_MHz": 27.8, "highest_NQR_line_MHz": 7.96}, "Ru": {"Vzz_1e21_V_per_m2": 2.4, "asymmetry": 0.13, "isotope": "101Ru", "quadrupole_coupling_size_MHz": 26.7, "highest_NQR_line_MHz": 7.97}}}, "structure": {"cell": {"a": 3.307, "b": 4.086, "c": 16.338}, "sites": [["Mn", "2a", 0, 0, 0], ["Mn", "2c", 0.5, 0.5, 0], ["Mn", "4i", 0, 0, 0.2461], ["Mn", "4j", 0.5, 0, 0.1251], ["Ru", "4j", 0.5, 0, 0.3752]], "relaxed_in": "r²SCAN", "starting_structure": "a calculated one from the Alexandria database"}, "ground_state": {"method": "r²SCAN", "program": "dft", "energy_above_hull_meV_per_atom": 6, "magnetic_order": "antiferromagnetic"}, "notes_on_the_results": {"notes": ["By Löwdin's projections, Mn1's d orbitals hold 5.53 electrons, and dxy + dx²−y² − (dxz + dyz)/2 − dz² is −0.02, with z along the axis of Vzz; Mn2's d orbitals hold 5.58 electrons, and dxy + dx²−y² − (dxz + dyz)/2 − dz² is +0.01, with z along the axis of Vzz; Mn4's d orbitals hold 5.59 electrons, and dxy + dx²−y² − (dxz + dyz)/2 − dz² is +0.01, with z along the axis of Vzz. These counts move charge from anions to cations, so they compare only between sites with like neighbours, and to about 0.03 electron. A positive imbalance makes Vzz more positive, but uneven p orbitals, which aren't counted, often outweigh it.", "At Ru, a coarser mesh of k-points may change the gradient by up to a quarter, or by 0.04 × 10²¹ V/m² where it is small.", "The remaining notes are on the crystal's structure and ground state.", "The crystal's relaxation began in space group I4/mmm with 8 atoms in the primitive cell, and didn't keep that symmetry.", "The crystal lies 6 meV per atom above another structure of this formula, one from our own calculations in space group P4/mmm."]}, "run_times": {"this_property": ["r²SCAN single point with electric field gradients, 2 runs (16 atoms, spin-polarised): 57 s (858 k-points) and 74 s (396 k-points) on 16 vCPUs.", "r²SCAN single point (16 atoms, 396 k-points, spin-polarised): 61 s on 16 vCPUs (AMD EPYC).", "Together these used 51 vCPU-minutes."]}}